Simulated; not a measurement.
{"formula": "KGa(SO4)2", "space_group": "C2/m", "property": "lattice thermal conductivity", "of": {"temperature_K": 600}, "method": {"name": "the phonons' Boltzmann equation with three-phonon, four-phonon and isotope scattering, and wave-like tunnelling between branches, on forces from r²SCAN", "program": "The DFT code, phono3py 4.13 and FourPhonon 1.3, with our own scripts for the force constants", "known_error": "In our tests near 300 K, some in PBEsol, crystals that were too anharmonic for this method or had imaginary modes came out at 0.3 to 4 times the measured value."}, "notes": ["The crystal is taken as perfectly ordered, and any mixing of its elements on one kind of site, as in a solid solution, would usually lower the conductivity, and greatly if their masses differ widely.", "An element's sites are numbered in the order in which the structure lists them.", "Wavevectors q are in the reciprocal axes of the conventional cell.", "The remaining notes are on the crystal's structure and ground state.", "The gap in r²SCAN is typically 20 to 30% too narrow, by our tests."], "caution": "Some of these results are doubtful; see the notes after them.", "values": {"conductivity_W_per_m_K": null}, "structure": {"cell": {"a": 8.009, "b": 5.112, "c": 7.853, "beta": 95.68}, "sites": [["K", "2a", 0, 0, 0], ["Ga", "2c", 0, 0, 0.5], ["S", "4i", 0.3736, 0, 0.6976], ["O", "4i", 0.2406, 0, 0.5533], ["O", "4i", 0.3136, 0, 0.8652], ["O", "8j", 0.0189, 0.264, 0.3199]], "relaxed_in": "r²SCAN", "starting_structure": "a calculated one, made by putting other elements into a structure from the Materials Project or the Crystallography Open Database and relaxing it with the learned potential PET-OMat"}, "ground_state": {"method": "r²SCAN", "program": "dft", "energy_above_hull_meV_per_atom": 0, "magnetic_order": "none"}, "notes_on_the_results": {"notes": ["The conductivity isn't settled, since the calculation gives its phonons a mean width of 17.7% of their frequencies, counting none as over 100%, which is too wide for the method, whose limit is 8%. That width may be the method's error, since the crystal has stiff bonds, with phonons up to 1298 cm⁻¹, and where such bonds swing, as in a molecular ion, this method can overstate four-phonon scattering. Without four-phonon scattering, whose calculated rates are unsure once they are so high, the mean width would be 6.5%. The fitted force constants give no imaginary phonon.", "The solution itself came to 0.97 W/(m K), as a mean over directions. That and the figures below may be far off, and count as no values. In our tests, crystals that were too anharmonic mostly came out at 0.4 to 0.9 times their measured conductivities, but CuI at 4 times. The force constants were fitted to the forces in 118 randomly displaced supercells, with Born charges found by perturbation theory with r²SCAN.", "By direction, the solution came to 0.91 W/(m K) along a, 1.27 along b and 0.73 along c, and its principal values are 0.68, 0.94 and 1.27. The lowest lies 20° from the normal to a and b.", "The heat capacity is 2.66 MJ/(m³ K). In displacements as large as classical thermal motion's, the cubic forces are 18% of the harmonic ones. The strongest bonds set that figure, which says little of a loosely held atom. Over all the modes, most of which carry little heat, the phonons' widths are on average 17.7% of their frequencies, and would be 6.5% without four-phonon scattering. Four-phonon collisions make 47% of the scattering of those that carry the heat.", "Half of the heat is carried by phonons below 142 cm⁻¹, and nine tenths below 1049, in a spectrum that reaches 1298 and whose widest gap runs from 695 to 997. Half is carried by free paths of over 0.60 nm, in modes that hold 4.5% of the heat capacity. Half is carried by phonons that are faster than 2.4 km/s, and half by those that live longer than 0.26 ps. These medians follow whichever modes still carry the heat, so more scattering can raise them.", "By frequency, in steps of 200 cm⁻¹ from zero, the shares of the heat are 63, 21, 2, 2, 0 and 9%, with 2% above 1200. By branch, counted from the lowest at each wavevector, the first 6 carry 8, 18, 11, 4, 4 and 4%, and the other 30 together 51%.", "These are the 8 modes with the largest shares of the heat on this mesh of 630 wavevectors, each with its number of equivalent wavevectors, its frequency, speed and lifetime, and their joint share: branch 2 at q = (0, 1/9, 0), ×2, 25 cm⁻¹, 3.5 km/s, 4.3 ps, 2.4%; branch 3 at q = (0, 0, 1/7), ×2, 26 cm⁻¹, 4.1 km/s, 3.1 ps, 1.8%; branch 3 at q = (1/5, 0, 0), ×2, 44 cm⁻¹, 5.0 km/s, 1.2 ps, 1.6%; branch 2 at q = (0, 1/9, 1/7), ×4, 29 cm⁻¹, 3.2 km/s, 1.7 ps, 1.2%; branch 3 at q = (0, 1/9, 1/7), ×4, 56 cm⁻¹, 6.2 km/s, 0.43 ps, 1.2%; branch 3 at q = (1/5, 0, 1/7), ×2, 45 cm⁻¹, 4.3 km/s, 1.5 ps, 1.1%; branch 3 at q = (1/5, 0, −1/7), ×2, 50 cm⁻¹, 5.0 km/s, 0.97 ps, 1.0%; branch 2 at q = (0, 0, 1/7), ×2, 16 cm⁻¹, 2.5 km/s, 4.7 ps, 1.0%. The modes nearest Γ also stand for the longer waves that the mesh misses, so their shares, and those of the lowest frequencies, depend on the mesh. The four-phonon rates are sampled at random, so the lifetime and share of a mode that is scattered mostly that way can be far off.", "It would be 62% higher without four-phonon scattering, the same with one isotope of each element, and the same by relaxation times, which treat every collision as resisting the flow. Tunnelling between modes gives 65% of it, or 0.62 W/(m K), which is left out of the shares of the heat above. Our own correction for the longest sound waves, which phono3py's mesh samples poorly, gives 3% of the conductivity. In grains of 100 nm, whose walls scatter every phonon, it is 0.96 W/(m K), or 99% as much. That includes 0.62 W/(m K) of tunnelling, which was calculated again with the walls' scattering added to the modes' widths. Of the heat in those grains, tunnelling aside, half is carried below 143 cm⁻¹ and nine tenths below 1052, and the lowest three branches carry 35%. With tunnelling, the conductivity within such a grain is 0.91 W/(m K) along a, 1.26 along b and 0.72 along c. Tunnelling isn't calculated again for the mean values without four-phonon scattering and with one isotope of each element, but is held at 0.62 W/(m K).", "By the fitted force constants, the lowest optical mode at Γ is 70 cm⁻¹, with 100% of its kinetic energy on O (79% on O3 and 20% on O2); and the lowest mode of the waves that double the cell, at q = (1, 0, 1/2), is 15 cm⁻¹, with 71% of its kinetic energy on O (60% on O3) and 26% on K. Under 40 cm⁻¹ the fit can be off by tens of cm⁻¹, and can hide a weak instability. A mode can be low because its atoms are heavy, so these shares needn't show which atom is held most loosely.", "At 600 K its phonons are strongly damped. Heat then also shifts their frequencies, which is left out, and can change the value by a third or more. The widths and the four-phonon share may be too high, and the conductivity too low, since the crystal has stiff bonds, with phonons up to 1298 cm⁻¹, and where such bonds swing, as in a molecular ion, this method can overstate four-phonon scattering.", "In its harmonic spectrum, by frozen waves, a mode at Γ or on the zone's boundary is too soft, beside the calculation's noise, to be sure of its frequency or that it's real."]}, "run_times": {"this_property": ["Drawing of randomly displaced supercells: 2 s on 4 vCPUs (AMD EPYC).", "r²SCAN single point, 82 runs: from 13 s (36 atoms, 6 k-points) to 42 s (48 atoms, 2×2×2 k-mesh) on 4 vCPUs (Intel Xeon), summing to 34 min.", "r²SCAN single point, 40 runs (60 atoms): from 4 s (6 k-points) to 21 s (2×2×2 k-mesh) on 16 vCPUs, summing to 6.3 min.", "r²SCAN DFPT permittivity and Born charges with their ground state (12 atoms, 64 k-points, further k-points of its own for the field's response): 16 s on 16 vCPUs (Intel Xeon).", "phono3py and FourPhonon, phonon Boltzmann transport with three-phonon scattering and randomly sampled four-phonon processes, after a fit of force constants to given forces (12 atoms, 630 three-phonon q-points): 9.6 min on 16 vCPUs (AMD EPYC).", "Together these used 6.6 vCPU-hours."]}}